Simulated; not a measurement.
{"formula": "HfRhPdSn", "space_group": "F-43m", "property": "optical response and colour of a metal", "method": {"name": "r²SCAN", "program": "dft", "known_error": "In our tests on 21 metals, its reflectance near 633 nm missed the measured one by 4 percentage points in the median, but by 19 to 28 in copper, TiN and AuAl₂, and in an earlier test by 38 in VN."}, "notes": ["The spectrum is that of independent particles, without local fields or spin–orbit coupling. The free electrons' damping isn't calculated, but taken as 0.1 eV. The transitions between bands are smeared by 0.1 eV, and their lifetimes, which would smooth peaks and dips, are left out.", "A reflectance is a flat surface's at normal incidence, and the colour is that of its mirror reflection in daylight. They and ε are means over polarisations. The film is free-standing and has that mean ε, and the sunlight is AM1.5G. The sphere is far smaller than the wavelength, and a value for a range is a mean over photon energy. The dip is the lowest clear local minimum from 390 to 750 nm, and its place is only rough.", "The lowest plasmon is taken as the first energy at which ε₁ rises through zero with an ε₂ under 2, or under 5 if that zero is sharp. The strongest peak of energy loss can lie far higher. Over 8 eV ε₁ often grazes zero, so the plasmon can be many eV wide, and another zero could have counted. Its energy hasn't been tested against measurement."], "structure": {"cell": {"a": 6.508}, "sites": [["Hf", "4a", 0, 0, 0], ["Rh", "4c", 0.25, 0.25, 0.25], ["Pd", "4d", 0.75, 0.75, 0.75], ["Sn", "4b", 0.5, 0.5, 0.5]], "relaxed_in": "r²SCAN", "starting_structure": "a calculated one from the Alexandria database"}, "values": {"unscreened_plasma_energy_of_free_electrons_eV": 3.9, "lowest_plasmon_eV": 14.13, "interband_onset_eV": null, "reflectance_percent": {"450 nm": 48, "550 nm": 42, "633 nm": 39, "650 nm": 37}, "permittivity_at_633_nm": {"ε1": 8.9, "ε2": 11}, "dip_in_reflectance": {"wavelength_nm": 660, "reflectance_percent": 37}, "interband_ε2": {"0.5 eV": 31, "0.75 eV": 28, "1 eV": 22, "1.25 eV": 26, "1.5 eV": 16, "2 eV": 12, "3 eV": 11, "5 eV": 15}, "colour_CIELAB": {"L*": 71, "a*": 0, "b*": -5, "C*": 5}, "sunlight_absorbed_by_an_opaque_piece_percent": 51, "daylight_through_a_10_nm_film_percent": 30, "absorption_of_a_small_sphere_in_water_um2_per_um3": {"400 to 700 nm": 13, "700 to 1350 nm": 7.3}, "mean_interband_ε2_from_800_to_2500_nm": 24}, "ground_state": {"method": "r²SCAN", "program": "dft", "energy_above_hull_meV_per_atom": 68, "magnetic_order": "none"}, "notes_on_the_results": {"notes": ["The mean ε₁ first rises through zero at 0.97 eV, but with an ε₂ of 24 that is too damped to count as a plasmon. The lowest zero that is sharp, or has little loss, is the plasmon at 14.13 eV.", "Up to 8 eV, the mean ε₂ of the transitions between bands has local peaks of 18 at 2.6 eV and 18 at 4.7 eV. It is already over 1 at 0.3 eV, the lowest energy that is looked at, so no onset is given. A clear window, in which it stays under 1 just above the plasmon, is looked for only where the plasmon lies under 5 eV.", "Between 0.5 and 5 eV, a small sphere of it in water absorbs with its most prominent peak at 2.99 eV, where its cross-section for each volume is 22 μm² per μm³ and ε is 2.5 + 11i. By 5 eV that cross-section has risen further, to 35. The sphere's plasmon needs ε₁ near −3.5 and a small ε₂."]}, "run_times": {"this_property": ["r²SCAN single point with independent-particle optics (4 atoms, 1,024 k-points, 75 bands, k·p interpolation between the k-points): 46 s on 4 vCPUs (Intel Xeon)."]}}